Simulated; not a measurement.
{"material": "InSe on CdI₂", "family": "stacked monolayers of unlike semiconductors", "design": {"first": "CdI2", "second": "InSe"}, "what": "The band offsets of one monolayer on another. The barrier for an electron is the second sheet's conduction edge less the first's, and for a hole the first's valence edge less the second's. Where a sheet's two faces are of different elements, the one named last faces the other sheet. A polar sheet's free structure may be given either way up. No sheet's stability was tested. Structures are Cartesian, in Å.", "method": "Each free sheet is relaxed in r²SCAN+rVV10 within its structure type, after a rough relaxation in PBEsol. Its band edges against the vacuum are HSE06's, with r²SCAN's shift by spin–orbit coupling. A slightly strained common cell, relaxed in r²SCAN+rVV10, adds the dipole that joining makes. It stands for a twisted or incommensurate stack, on which the spacing and binding depend. The sheets' mixing of states and screening of each other are left out, as are excitons, and an alloy is one ordered cell. All is in VASP, without spin polarisation.", "check_against_measurements": {"summary": "No barrier for electrons was scored against a measurement in this family. Five between dichalcogenides of Mo, W or Pt were missed by 0.07 eV on average (Baranowski 2017, Li 2021, Catanzaro 2023, Zhao 2024, Zhang 2025). The one that was found for another sheet, from MoS₂ into BN, is converted from two measurements for holes that disagree (Xing 2020, Huberich 2026), and the calculation is 1.3 eV under their mean. The barrier for holes failed its check, mostly through doubtful measurements that it missed by up to 2.8 eV, as from WSe₂ into SnS₂ (Zribi 2019). It was 0.4 to 0.5 eV too small into BN from three dichalcogenides (Ulstrup 2019, Sushko 2020, Magorrian 2022), and 0.4 too large from MoSe₂ into PbI₂ (Xiao 2020). From WS₂ into GaS it is 0.97 eV, against 0.58 for stoichiometric GaS and 0.92 for a sulphur-poor film (Lu 2021). The least change below is a guess from those misses. No binding energy was checked.", "properties": {"barrier for electrons": {"bar": "unchecked", "least_change_taken_as_resolved": "0.6 eV"}}, "failed": {"barrier for holes": "an error in a change of 1.12 eV, against a bar of 0.35 and 1.07 for predicting no change, mostly through three doubtful measurements among nine"}}, "caution": "Some of these results are doubtful; see the notes after them.", "first": {"name": "CdI2", "formula": "CdI2", "structure_type": "octahedra, like CdI₂", "edges_against_the_facing_vacuum_eV": {"r2SCAN": {"valence": -6.634, "conduction": -3.728}, "HSE06": {"valence": -6.962, "conduction": -3.538}, "HSE06_with_spin_orbit_shift": {"valence": -6.631, "conduction": -3.515}}, "edges_in_this_cell's_zone": ["Γ", "M"], "gap_eV": 3.116, "least_direct_gap_eV": 3.469, "vacuum_rise_from_far_to_facing_side_eV": 0.0, "before_relaxing": {"symbols": ["I", "Cd", "I"], "cell": [[4.0469, 0.0, 0.0], [-2.02345, 3.504718, 0.0], [0.0, 0.0, 17.193598]], "positions": [[0.0, 2.336479, 7.0], [0.0, 0.0, 8.596799], [2.02345, 1.168239, 10.193598]]}, "relaxed": {"symbols": ["I", "Cd", "I"], "cell": [[4.252142, 0.0, 0.0], [-2.126071, 3.682463, 0.0], [0.0, 0.0, 17.452875]], "positions": [[-0.0, 2.454975, 7.0], [-0.0, 0.0, 8.726437], [2.126071, 1.227488, 10.452875]]}}, "second": {"name": "InSe", "formula": "InSe", "structure_type": "like GaSe, with pairs of bonded cations", "edges_against_the_facing_vacuum_eV": {"r2SCAN": {"valence": -6.247, "conduction": -4.191}, "HSE06": {"valence": -6.51, "conduction": -4.098}, "HSE06_with_spin_orbit_shift": {"valence": -6.481, "conduction": -4.092}}, "edges_in_this_cell's_zone": ["0.26 Å⁻¹ from Γ", "Γ"], "gap_eV": 2.388, "least_direct_gap_eV": 2.426, "vacuum_rise_from_far_to_facing_side_eV": 0.0, "before_relaxing": {"symbols": ["Se", "In", "In", "Se"], "cell": [[4.0348, 0.0, 0.0], [-2.0174, 3.494239, 0.0], [0.0, 0.0, 19.238218]], "positions": [[0.0, 2.329493, 7.0], [0.0, 0.0, 8.199109], [0.0, 0.0, 11.039109], [0.0, 2.329493, 12.238218]]}, "relaxed": {"symbols": ["Se", "In", "In", "Se"], "cell": [[4.011502, 0.0, 0.0], [-2.005751, 3.474063, 0.0], [0.0, 0.0, 19.338105]], "positions": [[-0.0, 2.316042, 7.0], [-0.0, 0.0, 8.276036], [-0.0, 0.0, 11.062069], [-0.0, 2.316042, 12.338105]]}}, "alignment": "type I, with both carriers lowest in InSe", "barriers_from_first_into_second_eV": {"electron": -0.517, "hole": -0.211}, "stack": {"principal_strains": [[-0.009, -0.009], [0.0092, 0.0092]], "spacing_A": 3.668, "rigid_binding_meV_per_A2": 10.25, "rise_of_second_sheet_by_the_dipole_eV": 0.061, "before_relaxing": {"symbols": ["I", "Cd", "I", "I", "Cd", "I", "I", "Cd", "I", "I", "Cd", "I", "I", "Cd", "I", "I", "Cd", "I", "I", "Cd", "I", "I", "Cd", "I", "I", "Cd", "I", "I", "Cd", "I", "I", "Cd", "I", "I", "Cd", "I", "Se", "In", "In", "Se", "Se", "In", "In", "Se", "Se", "In", "In", "Se", "Se", "In", "In", "Se", "Se", "In", "In", "Se", "Se", "In", "In", "Se", "Se", "In", "In", "Se", "Se", "In", "In", "Se", "Se", "In", "In", "Se", "Se", "In", "In", "Se", "Se", "In", "In", "Se", "Se", "In", "In", "Se", "Se", "In", "In", "Se"], "cell": [[14.597371, 0.0, 0.0], [-7.298685, 12.641694, 0.0], [0.0, 0.0, 26.26498]], "positions": [[-1.216447, 10.534745, 7.0], [-3.649342, 10.534745, 8.726437], [-2.432894, 8.427796, 10.452875], [-1.216448, 6.320847, 7.0], [-3.649342, 6.320847, 8.726437], [-2.432895, 4.213898, 10.452875], [2.432895, 8.427796, 7.0], [0.0, 8.427796, 8.726437], [1.216448, 6.320847, 10.452875], [6.082238, 10.534745, 7.0], [3.649343, 10.534745, 8.726437], [4.865791, 8.427796, 10.452875], [2.432895, 4.213898, 7.0], [0.0, 4.213898, 8.726437], [1.216448, 2.106949, 10.452875], [6.082238, 6.320847, 7.0], [3.649343, 6.320847, 8.726437], [4.865791, 4.213898, 10.452875], [-4.86579, 8.427796, 7.0], [7.298686, 8.427796, 8.726437], [8.515134, 6.320847, 10.452875], [2.432895, 0.0, 7.0], [0.0, 0.0, 8.726437], [-6.082237, 10.534745, 10.452875], [6.082238, 2.106949, 7.0], [3.649343, 2.106949, 8.726437], [4.865791, 0.0, 10.452875], [9.731581, 4.213898, 7.0], [7.298686, 4.213898, 8.726437], [8.515134, 2.106949, 10.452875], [9.73158, 0.0, 7.0], [7.298686, 0.0, 8.726437], [1.216448, 10.534745, 10.452875], [-1.216448, 2.106949, 7.0], [10.948028, 2.106949, 8.726437], [12.164476, 0.0, 10.452875], [10.415872, 1.466584, 19.26498], [12.100185, 3.087314, 17.988944], [12.100185, 3.087314, 15.202911], [10.415872, 1.466584, 13.926875], [7.608686, 4.383898, 19.26498], [9.292998, 6.004628, 17.988944], [9.292998, 6.004628, 15.202911], [7.608686, 4.383898, 13.926875], [6.485811, 0.494146, 19.26498], [8.170123, 2.114876, 17.988944], [8.170123, 2.114876, 15.202911], [6.485811, 0.494146, 13.926875], [4.801499, 7.301212, 19.26498], [6.485811, 8.921942, 17.988944], [6.485811, 8.921942, 15.202911], [4.801499, 7.301212, 13.926875], [3.678624, 3.41146, 19.26498], [5.362936, 5.03219, 17.988944], [5.362936, 5.03219, 15.202911], [3.678624, 3.41146, 13.926875], [-4.742936, 12.163402, 19.26498], [4.240062, 1.142438, 17.988944], [4.240062, 1.142438, 15.202911], [-4.742936, 12.163402, 13.926875], [1.994313, 10.218526, 19.26498], [3.678625, 11.839256, 17.988944], [3.678625, 11.839256, 15.202911], [1.994313, 10.218526, 13.926875], [0.871438, 6.328774, 19.26498], [2.55575, 7.949504, 17.988944], [2.55575, 7.949504, 15.202911], [0.871438, 6.328774, 13.926875], [-0.251437, 2.439022, 19.26498], [1.432875, 4.059752, 17.988944], [1.432875, 4.059752, 15.202911], [-0.251437, 2.439022, 13.926875], [5.924374, 11.190964, 19.26498], [0.31, 0.17, 17.988944], [0.31, 0.17, 15.202911], [5.924374, 11.190964, 13.926875], [-1.935749, 9.246088, 19.26498], [-0.251437, 10.866818, 17.988944], [-0.251437, 10.866818, 15.202911], [-1.935749, 9.246088, 13.926875], [11.538747, 5.356336, 19.26498], [-1.374312, 6.977066, 17.988944], [-1.374312, 6.977066, 15.202911], [11.538747, 5.356336, 13.926875], [8.731561, 8.27365, 19.26498], [-4.181498, 9.89438, 17.988944], [-4.181498, 9.89438, 15.202911], [8.731561, 8.27365, 13.926875]]}, "relaxed": {"symbols": ["I", "Cd", "I", "I", "Cd", "I", "I", "Cd", "I", "I", "Cd", "I", "I", "Cd", "I", "I", "Cd", "I", "I", "Cd", "I", "I", "Cd", "I", "I", "Cd", "I", "I", "Cd", "I", "I", "Cd", "I", "I", "Cd", "I", "Se", "In", "In", "Se", "Se", "In", "In", "Se", "Se", "In", "In", "Se", "Se", "In", "In", "Se", "Se", "In", "In", "Se", "Se", "In", "In", "Se", "Se", "In", "In", "Se", "Se", "In", "In", "Se", "Se", "In", "In", "Se", "Se", "In", "In", "Se", "Se", "In", "In", "Se", "Se", "In", "In", "Se", "Se", "In", "In", "Se"], "cell": [[14.597371, 0.0, 0.0], [-7.298685, 12.641694, 0.0], [0.0, 0.0, 26.468178]], "positions": [[-1.219405, 10.534658, 7.001424], [-3.650929, 10.537502, 8.746903], [-2.441214, 8.412398, 10.478704], [-1.216701, 6.319725, 7.000718], [-3.650055, 6.321632, 8.744996], [-2.42546, 4.202131, 10.489351], [2.433878, 8.429492, 7.0], [-0.000589, 8.428984, 8.74013], [1.225887, 6.321112, 10.461777], [6.083937, 10.536788, 7.002159], [3.652296, 10.534606, 8.745062], [4.864795, 8.443957, 10.483997], [2.433847, 4.211497, 7.001401], [-0.001654, 4.210898, 8.743529], [1.229268, 2.104358, 10.495263], [6.08285, 6.322663, 7.003838], [3.651054, 6.319916, 8.741172], [4.876359, 4.222034, 10.493199], [-4.867857, 8.429353, 7.002736], [7.301185, 8.429066, 8.748261], [8.516272, 6.318333, 10.501307], [2.431808, -0.001348, 7.002539], [0.000172, -0.001471, 8.746291], [-6.085505, 10.534122, 10.50395], [6.081135, 2.106086, 7.005186], [3.647316, 2.106244, 8.748475], [4.859824, -0.003752, 10.498314], [9.731892, 4.213906, 7.005586], [7.299137, 4.214186, 8.751402], [8.510908, 2.107392, 10.50336], [9.732983, 0.000489, 7.003761], [7.297789, 0.001436, 8.745643], [1.201013, 10.540402, 10.474555], [13.383017, 2.104968, 7.002815], [10.948305, 2.105163, 8.750107], [12.162213, 0.005881, 10.49999], [10.417151, 1.466204, 19.466397], [12.098539, 3.0886, 18.206386], [12.099397, 3.089042, 15.411469], [10.419191, 1.466197, 14.147582], [7.608047, 4.383037, 19.46562], [9.292688, 6.003977, 18.20895], [9.286854, 6.005125, 15.414453], [7.605868, 4.381312, 14.147936], [6.48526, 0.493966, 19.468178], [8.170369, 2.112338, 18.206764], [8.17151, 2.111892, 15.410363], [6.492435, 0.495193, 14.152261], [4.802816, 7.300951, 19.466297], [6.484876, 8.921989, 18.207074], [6.487672, 8.923816, 15.412585], [4.800762, 7.289654, 14.16463], [3.677914, 3.410367, 19.465929], [5.360999, 5.030238, 18.207102], [5.36025, 5.025374, 15.414743], [3.670792, 3.405098, 14.156474], [-4.742367, 12.163556, 19.46422], [4.241213, 1.142377, 18.206448], [4.241622, 1.137934, 15.412271], [-4.742344, 12.166324, 14.146915], [1.994973, 10.219479, 19.467183], [3.680334, 11.838451, 18.20868], [3.687701, 11.841549, 15.414733], [2.004134, 10.213179, 14.174648], [0.871316, 6.329129, 19.465952], [2.556496, 7.949617, 18.210124], [2.560135, 7.945882, 15.424899], [0.864209, 6.330638, 14.186066], [-0.253151, 2.438833, 19.466419], [1.432231, 4.05921, 18.209256], [1.433364, 4.057277, 15.419327], [-0.258717, 2.442264, 14.154957], [5.926214, 11.191587, 19.46628], [0.311239, 0.172555, 18.208521], [0.308483, 0.169481, 15.411325], [5.9276, 11.184851, 14.148672], [-1.935194, 9.247726, 19.465847], [-0.248436, 10.867668, 18.208749], [-0.2493, 10.872218, 15.420539], [-1.929981, 9.257172, 14.169397], [-3.059019, 5.356491, 19.466554], [-1.37602, 6.978198, 18.208498], [-1.382832, 6.982743, 15.422754], [-3.063182, 5.366704, 14.161009], [8.731388, 8.274374, 19.465655], [-4.182063, 9.894259, 18.207219], [-4.186744, 9.897614, 15.414162], [8.732304, 8.275343, 14.148766]]}}, "notes_on_the_results": {"warnings": ["One barrier is too near zero for this method to settle the type of alignment."]}, "run_times": ["r²SCAN+rVV10 relaxation of a free sheet in VASP, on 8×8 k-points, 2 runs (3 to 4 atoms): 350 to 367 s each on 16 vCPUs (AMD EPYC).", "r²SCAN and HSE06 bands of a free sheet in VASP, on 12×12 k-points, 2 runs (3 to 4 atoms): 135 to 353 s each on 16 vCPUs (AMD EPYC).", "r²SCAN bands of a free sheet with spin–orbit coupling in VASP, on 24×24 k-points, 2 runs (3 to 4 atoms): 272 to 667 s each on 16 vCPUs (AMD EPYC).", "r²SCAN+rVV10 search for the stack's spacing in VASP, on 2×2 k-points (88 atoms): 6,981 s on 60 vCPUs (AMD EPYC).", "r²SCAN+rVV10 relaxation of the stack in VASP, on 2×2 k-points (88 atoms): 3,795 s on 60 vCPUs (AMD EPYC).", "r²SCAN+rVV10 energy and dipole of the stack in VASP, on 2×2 k-points (88 atoms): 1,541 s on 60 vCPUs (AMD EPYC).", "r²SCAN+rVV10 energy and dipole of the stack's lower sheet in VASP, on 2×2 k-points (36 atoms): 926 s on 60 vCPUs (AMD EPYC).", "r²SCAN+rVV10 energy and dipole of the stack's upper sheet in VASP, on 2×2 k-points (52 atoms): 1,161 s on 60 vCPUs (AMD EPYC)."]}